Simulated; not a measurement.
{"material": "amorphous SiO₂/largely crystalline HfO₂ with an oxide layer of 75% Sr and 25% Sn", "family": "dipole layers between amorphous silica and largely crystalline hafnia", "design": {"dopant": "Sr", "codopant": "Sn", "share": 25}, "added_cations_1e14_per_cm2": {"Sn": 1.81, "Sr": 5.44}, "method": "Learned potentials made this structure. NEP89 quenched the two films, and PET-MAD relaxed them, and then, with every mass set to 25 u, melted the middle of the stack at 5000 K, held it at 3200 K for 4.5 ps, cooled it to 1400 K in 9 ps and then to 100 K, and relaxed it. r²SCAN at 500 eV (PAW, Γ point, dipole correction) then relaxed it for up to 12 steps, towards 0.12 eV/Å. Atoms tagged 0 stayed where the potentials put them, and those tagged 2 moved as one body. The undoped stacks' and crystalline oxides' values were calculated beforehand in the DFT code, with the same PAW files. A threshold shift is the vacuum step of a blank, which is the same stack with a layer of HfO₂, less this stack's.", "check_against_measurements": "This method missed its check: for six elements, differences between mean shifts were 0.32 V off, where 0.25 was allowed and predicting no change gives 0.44. That supports a large change's direction, and not its size. The other quantities are unchecked. No measured shift was compared for Sn. Measured with Sr alone, in other stacks: the most negative of five caps of unknown dose (Kirsch et al., Applied Physics Letters, 2008), whose shifts were 0.25 to 0.6 V in size (Sivasubramani et al., VLSI Symposium 2007).", "limits": "There is no silicon channel, gate metal or fixed charge, and the layer was put at the interface by hand. The potentials have no explicit long-range electrostatics. PET-MAD's energies favour large dipoles more than r²SCAN's do, so it probably exaggerates differences between layers. The slab's free faces can set its gap. The melt's height is fixed by an assumed volume for each oxide, which the added thickness mostly repeats.", "note": "This is one small glass. Its step scatters from glass to glass by 0.6 to 1.2 V, depending on the layer, so only the mean of many is a prediction. A state's shares are as the DFT code divides it among the atoms, and another division would give other shares.", "zero_of_the_shifts": "The blank only adds HfO₂ to HfO₂, which should shift nothing, yet its vacuum step lies 0.26 ± 0.05 V from that of the stack with no layer, for an unknown cause. So the zero of these shifts is unsure by about that much, and those from the blank were mostly more negative than the measured ones.", "threshold_shift_of_all_cells_V": {"mean": -0.89, "standard_error": 0.088, "cells": 121, "mean_from_the_stack_with_no_layer": -0.623}, "r2SCAN": {"vacuum_step_hafnia_less_silica_eV": -0.68, "slab_gap_eV": 2.151, "highest_filled_state_shares": {"Si": 0.0, "O": 0.92, "Hf": 0.0, "Sr": 0.08, "Sn": 0.0}, "lowest_empty_state_shares": {"Si": 0.01, "O": 0.55, "Hf": 0.07, "Sr": 0.02, "Sn": 0.34}, "threshold_shift_V": -1.252, "largest_force_left_eV_per_angstrom": 0.084, "dopants": {"Sn": {"effective_coordination_number": 5.08, "oxygen_bond_angstrom": 2.055, "share_of_its_oxygens_on_Si": 0.2, "share_of_its_oxygens_on_Hf": 0.8}, "Sr": {"effective_coordination_number": 5.18, "oxygen_bond_angstrom": 2.513, "share_of_its_oxygens_on_Si": 0.38, "share_of_its_oxygens_on_Hf": 0.62}}, "Si_O_Si_bridges": 44, "oxygens_on_one_Si": 8, "O_O_bonds": 0}, "structure_from_the_learned_potentials": {"cell_angstrom": [10.5, 10.5, 29.0], "elements": "Si O O O O Si Si O O O Si O Si O O Si Si O Si Si O O O O O O O Si O O Si O O O O O O O Si O Si Si O O Si O Si O O O O Si O O O O Si O O O Si O O Si O O Si O O Si Si Si O Hf Hf O O O O O O O O Hf O Hf O O O O O Hf O Hf O Hf O O O O O Hf Hf O O Hf Hf O O O O O Hf Hf O O O O Hf Hf O O O O Hf Hf O O O O Hf Hf O O Hf Hf O Hf Hf O O O Hf O Sr Sn O Sn O O Sr Sr O O O Sr Sr O O Sr O O", "tags": "000001011011011100101010101100101100001101100101011011011110000110100100221222121111112221212121122121112212111222111122122112111222222112212211111111111111111111", "positions_angstrom": [[2.89, 8.423, 5.76], [7.888, 6.806, 6.108], [8.286, 2.009, 7.086], [9.665, 8.575, 5.612], [4.387, 8.602, 5.184], [9.357, 1.739, 12.371], [6.776, 9.222, 8.641], [4.198, 3.4, 9.759], [0.948, 4.622, 13.315], [8.072, 8.752, 7.777], [0.249, 9.736, 12.122], [7.879, 4.765, 10.687], [1.938, 3.24, 6.827], [6.096, 8.231, 9.745], [7.278, 5.224, 15.376], [9.007, 5.622, 9.989], [1.843, 8.073, 8.301], [3.144, 2.26, 6.347], [8.549, 7.449, 12.138], [1.388, 6.0, 6.301], [7.289, 0.024, 9.458], [4.971, 0.527, 5.594], [1.722, 9.035, 12.348], [1.742, 9.541, 5.402], [8.875, 7.192, 10.56], [8.966, 5.626, 8.296], [0.009, 5.232, 10.631], [6.906, 6.418, 16.327], [0.643, 9.047, 7.76], [0.4, 2.81, 6.522], [0.46, 1.232, 10.042], [2.182, 4.626, 6.064], [4.191, 8.029, 11.648], [8.923, 2.865, 13.375], [7.006, 9.18, 5.349], [5.868, 2.868, 6.039], [1.496, 6.551, 7.833], [10.315, 5.756, 6.004], [2.567, 7.933, 11.412], [9.557, 8.731, 12.565], [8.16, 8.385, 6.183], [6.848, 0.637, 10.889], [8.086, 0.84, 11.887], [10.125, 0.452, 6.132], [8.85, 5.644, 6.673], [2.055, 1.616, 10.114], [0.329, 9.528, 6.222], [2.2, 8.212, 9.859], [4.987, 1.571, 8.098], [10.167, 2.239, 11.044], [2.036, 6.494, 11.866], [9.874, 1.693, 7.104], [0.223, 10.221, 10.588], [5.784, 10.111, 11.568], [2.157, 7.042, 5.324], [6.895, 7.801, 12.22], [5.727, 8.498, 11.308], [2.194, 3.97, 11.165], [8.859, 6.357, 13.252], [5.635, 9.435, 7.514], [4.702, 1.822, 6.506], [6.578, 3.609, 8.4], [3.113, 8.473, 7.377], [1.15, 5.095, 11.786], [10.477, 0.621, 13.024], [1.97, 3.516, 8.412], [2.606, 3.151, 9.842], [10.328, 1.296, 8.588], [8.047, 4.34, 6.208], [5.52, 2.672, 9.194], [7.188, 3.207, 6.93], [5.518, 9.542, 5.901], [3.425, 2.16, 21.988], [10.424, 0.689, 23.381], [1.62, 7.472, 18.435], [6.92, 2.159, 21.993], [5.169, 4.647, 23.758], [5.175, 7.088, 23.809], [5.173, 8.79, 20.153], [5.176, 9.896, 23.754], [8.64, 0.816, 19.815], [1.619, 6.025, 19.875], [8.705, 8.778, 20.126], [5.134, 7.45, 18.536], [10.379, 3.522, 18.22], [10.41, 4.896, 19.69], [10.421, 4.687, 21.801], [10.419, 7.411, 21.996], [10.429, 9.938, 21.797], [10.368, 8.781, 18.137], [1.677, 9.894, 23.752], [3.101, 9.671, 16.36], [3.422, 4.688, 21.802], [3.441, 4.787, 19.676], [10.422, 2.162, 21.995], [6.886, 4.709, 19.686], [8.677, 6.04, 19.913], [3.422, 7.408, 21.998], [8.67, 4.647, 23.756], [8.657, 3.518, 20.145], [6.927, 7.407, 21.99], [1.623, 2.361, 18.254], [8.737, 7.485, 18.55], [1.694, 3.51, 20.098], [1.676, 1.835, 23.804], [3.425, 0.689, 23.379], [3.423, 10.299, 19.69], [8.668, 7.091, 23.816], [3.416, 6.317, 18.205], [10.444, 0.941, 17.947], [5.257, 6.043, 19.88], [3.428, 9.933, 21.797], [6.923, 5.941, 23.385], [8.671, 3.277, 22.283], [5.135, 3.605, 20.172], [1.651, 8.797, 20.061], [10.392, 6.303, 17.961], [3.192, 3.646, 17.975], [6.921, 0.691, 23.384], [8.672, 8.527, 22.281], [2.98, 0.764, 17.585], [1.67, 4.643, 23.757], [8.676, 9.9, 23.749], [5.139, 9.999, 15.919], [8.615, 2.292, 18.305], [1.672, 8.524, 22.28], [7.174, 0.73, 17.725], [7.002, 3.458, 18.137], [8.894, 10.08, 15.5], [5.17, 1.84, 23.811], [5.171, 3.279, 22.283], [5.175, 8.525, 22.282], [1.666, 7.086, 23.81], [6.923, 9.937, 21.8], [10.418, 5.939, 23.386], [6.831, 10.28, 19.687], [1.679, 0.879, 19.794], [1.673, 3.277, 22.281], [3.419, 5.939, 23.388], [1.384, 10.264, 15.39], [8.67, 1.84, 23.81], [6.924, 4.685, 21.802], [10.417, 10.186, 19.649], [7.993, 7.71, 16.222], [7.123, 4.53, 12.859], [7.11, 9.721, 16.389], [5.122, 0.804, 19.551], [10.326, 1.011, 15.902], [4.189, 3.407, 14.994], [7.057, 6.172, 17.995], [5.105, 2.266, 17.065], [2.394, 2.622, 13.83], [3.522, 8.852, 18.206], [6.87, 8.763, 18.237], [2.078, 7.843, 16.354], [3.491, 5.414, 15.929], [9.672, 4.304, 15.165], [1.163, 2.539, 15.979], [6.157, 2.058, 10.562], [10.342, 8.146, 15.151], [5.383, 7.011, 16.376], [8.854, 2.321, 16.256]]}, "structure_after_r2SCAN": {"cell_angstrom": [10.5, 10.5, 29.0], "elements": "Si O O O O Si Si O O O Si O Si O O Si Si O Si Si O O O O O O O Si O O Si O O O O O O O Si O Si Si O O Si O Si O O O O Si O O O O Si O O O Si O O Si O O Si O O Si Si Si O Hf Hf O O O O O O O O Hf O Hf O O O O O Hf O Hf O Hf O O O O O Hf Hf O O Hf Hf O O O O O Hf Hf O O O O Hf Hf O O O O Hf Hf O O O O Hf Hf O O Hf Hf O Hf Hf O O O Hf O Sr Sn O Sn O O Sr Sr O O O Sr Sr O O Sr O O", "tags": "000001011011011100101010101100101100001101100101011011011110000110100100221222121111112221212121122121112212111222111122122112111222222112212211111111111111111111", "positions_angstrom": [[2.89, 8.423, 5.76], [7.888, 6.806, 6.108], [8.286, 2.009, 7.086], [9.665, 8.575, 5.612], [4.387, 8.602, 5.184], [9.272, 1.771, 12.221], [6.776, 9.222, 8.641], [4.187, 3.465, 9.729], [0.926, 4.641, 13.308], [8.072, 8.752, 7.777], [0.213, 9.711, 12.11], [7.893, 4.642, 10.574], [1.938, 3.24, 6.827], [6.065, 8.254, 9.74], [6.959, 4.834, 14.953], [8.975, 5.598, 9.962], [1.843, 8.073, 8.301], [3.144, 2.26, 6.347], [8.444, 7.433, 12.035], [1.388, 6.0, 6.301], [7.235, 0.064, 9.41], [4.971, 0.527, 5.594], [1.729, 9.094, 12.311], [1.742, 9.541, 5.402], [8.704, 7.162, 10.458], [8.966, 5.626, 8.296], [-0.013, 5.317, 10.628], [6.433, 6.034, 15.811], [0.643, 9.047, 7.76], [0.4, 2.81, 6.522], [0.498, 1.22, 10.017], [2.182, 4.626, 6.064], [4.154, 8.046, 11.646], [8.848, 2.929, 13.157], [7.006, 9.18, 5.349], [5.868, 2.868, 6.039], [1.496, 6.551, 7.833], [10.315, 5.756, 6.004], [2.538, 7.96, 11.41], [9.544, 8.657, 12.412], [8.16, 8.385, 6.183], [6.766, 0.657, 10.832], [8.038, 0.83, 11.773], [10.125, 0.452, 6.132], [8.85, 5.644, 6.673], [2.088, 1.635, 10.13], [0.329, 9.528, 6.222], [2.189, 8.213, 9.852], [4.987, 1.571, 8.098], [10.21, 2.253, 10.986], [2.005, 6.53, 11.885], [9.874, 1.693, 7.104], [0.248, 10.229, 10.578], [5.683, 10.167, 11.514], [2.157, 7.042, 5.324], [6.845, 7.908, 12.206], [5.667, 8.548, 11.29], [2.148, 4.02, 11.13], [8.734, 6.306, 13.101], [5.635, 9.435, 7.514], [4.702, 1.822, 6.506], [6.578, 3.609, 8.4], [3.113, 8.473, 7.377], [1.107, 5.141, 11.788], [10.312, 0.62, 12.952], [1.97, 3.516, 8.412], [2.602, 3.185, 9.841], [10.328, 1.296, 8.588], [8.047, 4.34, 6.208], [5.494, 2.701, 9.174], [7.188, 3.207, 6.93], [5.518, 9.542, 5.901], [2.907, 1.731, 21.392], [9.906, 0.261, 22.786], [1.143, 7.048, 17.87], [6.402, 1.731, 21.397], [4.652, 4.218, 23.162], [4.657, 6.659, 23.213], [4.657, 8.364, 19.569], [4.658, 9.468, 23.158], [8.134, 0.39, 19.243], [1.096, 5.606, 19.279], [8.18, 8.361, 19.534], [4.625, 7.023, 17.967], [9.876, 3.125, 17.609], [9.901, 4.467, 19.105], [9.903, 4.259, 21.205], [9.901, 6.982, 21.4], [9.912, 9.51, 21.201], [9.874, 8.349, 17.562], [1.159, 9.465, 23.156], [2.634, 9.238, 15.796], [2.904, 4.259, 21.207], [2.94, 4.355, 19.082], [9.904, 1.733, 21.399], [6.372, 4.29, 19.1], [8.191, 5.623, 19.315], [2.905, 6.98, 21.403], [8.152, 4.218, 23.161], [8.157, 3.093, 19.55], [6.409, 6.978, 21.394], [1.144, 1.921, 17.67], [8.226, 7.084, 17.98], [1.168, 3.091, 19.509], [1.159, 1.407, 23.209], [2.907, 0.261, 22.784], [2.924, 9.881, 19.11], [8.151, 6.663, 23.22], [2.92, 5.883, 17.625], [9.937, 0.517, 17.386], [4.742, 5.624, 19.318], [2.911, 9.505, 21.202], [6.405, 5.512, 22.789], [8.153, 2.848, 21.688], [4.63, 3.178, 19.564], [1.154, 8.373, 19.476], [9.886, 5.875, 17.306], [2.692, 3.211, 17.409], [6.404, 0.263, 22.788], [8.154, 8.098, 21.685], [2.516, 0.331, 17.033], [1.152, 4.215, 23.161], [8.159, 9.471, 23.153], [4.656, 9.571, 15.306], [8.103, 1.854, 17.729], [1.154, 8.096, 21.685], [6.659, 0.334, 17.149], [6.527, 3.072, 17.54], [8.382, 9.682, 14.946], [4.652, 1.411, 23.215], [4.654, 2.85, 21.687], [4.658, 8.096, 21.686], [1.148, 6.657, 23.215], [6.405, 9.508, 21.204], [9.9, 5.511, 22.791], [6.319, 9.865, 19.115], [1.172, 0.451, 19.228], [1.155, 2.849, 21.685], [2.902, 5.51, 22.792], [0.88, 9.8, 14.913], [8.153, 1.411, 23.214], [6.406, 4.256, 21.206], [9.918, 9.772, 19.069], [7.506, 7.324, 15.745], [6.92, 4.302, 12.629], [6.613, 9.329, 15.813], [4.621, 0.386, 18.993], [9.853, 0.594, 15.33], [3.854, 3.086, 14.504], [6.514, 5.788, 17.472], [4.63, 1.889, 16.506], [2.057, 2.338, 13.413], [3.025, 8.425, 17.636], [6.334, 8.374, 17.658], [1.646, 7.404, 15.805], [2.947, 5.107, 15.261], [9.439, 4.041, 15.198], [0.742, 2.093, 15.505], [6.096, 2.097, 10.559], [9.893, 7.69, 14.863], [4.905, 6.588, 15.768], [8.396, 1.905, 15.697]]}, "run_times": ["melt and quench of 2 cells with the learned potential PET-MAD, 64 runs (162 atoms): 2,131 to 4,715 s each on 4 vCPUs (AMD EPYC, Intel Xeon).", "r²SCAN relaxation, 127 runs (162 atoms): 116 to 2,075 s each on 16 vCPUs (AMD EPYC, Intel Xeon).", "HSE06 single point, 3 runs (162 atoms): 518 to 958 s each on 16 vCPUs (AMD EPYC)."]}